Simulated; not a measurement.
{"formula": "BaMo3Se3", "space_group": "P6_3/m", "property": "electron–phonon coupling and superconductivity", "method": {"name": "An attempt at harmonic phonons and their coupling to the electrons by linear response in r²SCAN, without spin–orbit coupling, and then at the isotropic Eliashberg equations, with an assumed μ* of 0.13, the conventional value (arXiv:cond-mat/9604124), which we take at the phonons' root mean square energy", "program": "dft"}, "notes": ["The DFT code relaxed the crystal again in r²SCAN, where its volume is the same. Linear response gave its harmonic phonons and their coupling to the electrons, on a mesh that stands for a supercell 13 Å wide. The electrons' smearing of 0.4 eV, with which the phonons were calculated, can hide a weak charge-density wave. For the sums over the Fermi surface, the phonons and their coupling were interpolated onto a much denser mesh."], "caution": "Some of these results are doubtful; see the notes after them.", "structure": {"cell": {"a": 9.037, "c": 4.498}, "sites": [["Ba", "2c", "1/3", "2/3", 0.25], ["Mo", "6h", 0.0351, 0.183, 0.25], ["Se", "6h", 0.3724, 0.3009, 0.25]], "relaxed_in": "r²SCAN", "starting_structure": "a calculated one from the Materials Project"}, "values": {"electron_phonon_coupling_lambda": null, "superconducting_temperature_K": null}, "ground_state": {"method": "r²SCAN", "program": "dft", "energy_above_hull_meV_per_atom": 61, "magnetic_order": "none"}, "notes_on_the_results": {"notes": ["No value is given. Its Fermi surface has features that are too fine for the mesh. There were 2 runs, in which the phonons' mesh, the k-points and the Fermi surface's mesh stood for supercells of the following widths. At 13, 27 and 81 Å, the Fermi surface wasn't well resolved, and λ was 0.38. At 13, 27 and 108 Å, the same happened. No larger mesh was tried, by our limits on a calculation's memory and time.", "The run's numbers follow all the same. They may be far off.", "Coupling: λ = 0.38, with 0.47 states per eV per atom at r²SCAN's Fermi level. The density of states is averaged over much less than 0.1 eV, and a mean over that range differs from it. The phonons that couple have a logarithmic mean of 15.7 meV and a root mean square of 20.0 meV, so λ⟨ω²⟩ = 152 meV². That product goes inversely as the mass of the atoms that move, so it weighs light atoms most, and compares the strength of scattering only between crystals of like masses. The highest phonon is 35.7 meV.", "Phonons under 16.4 meV give half of λ. By wavevector, the 30% of the zone that couples most strongly gives half. The three lowest of the 42 branches give 7%. By the atoms that move, Ba gives 0.09, Mo gives 0.15 and Se gives 0.13.", "Transition: the isotropic Eliashberg equations give 0.17 K with an assumed repulsion of μ* = 0.13 at the phonons' root mean square energy, 0.46 K with 0.10 and none down to 0.1 K with 0.16. McMillan's formula gives 0.21 K, and Allen and Dynes's 0.21 K.", "The anisotropic equations, which let the gap vary over the Fermi surface as it can in a clean crystal, and follow the density of states away from the Fermi level, give 0.35 K. At a quarter of that temperature, the middle 90% of the states at the Fermi level have gaps of 0.034 to 0.072 meV, a spread of 80% of their mean. With a transition under 1 K, that spread is unsure, and isn't among the values.", "The coupling makes the electrons 1 + λ = 1.38 times as heavy, and with that their heat capacity over the temperature is γ = 10.73 mJ/(mol K²) per formula unit. The bands alone give a plasma energy of E = 2.6 eV and a Fermi speed of v = 0.35 × 10⁶ m/s, in the mean over directions. Without defects, the London penetration depth is then ħc√(1 + λ)/E = 89 nm. Mitrović's fit gives a superconducting gap of Δ = 0.0258 meV for the isotropic transition, and so a coherence length of ħv/(πΔ(1 + λ)) = 2080 nm.", "With an eighth of the points on the mesh for the Fermi surface, λ comes out 1% higher, and the transition within 0.1 K. The density of states on the mesh for the Fermi surface is 15% above the converged one, so λ is probably about as much too high. The figure that is given for the states at the Fermi level is the converged one, and not the mesh's. These numbers are from the run at 13, 27 and 108 Å. At q = (0, 0, 0.5) and q = (0.5, 0, 0.5) in the reciprocal axes of the cell that is given, where a distortion would double the primitive cell, the phonons are merely interpolated, so an instability there could be missed."], "on_the_method": {"known_error": "In our tests on 39 superconductors it gave 0.3 to 5.5 times the measured transition temperature, and typically 1.3 times, on 20 its λ was typically 1.5 times the value inferred from experiment, and a few metals that hardly superconduct, or don't, got transitions of up to 12 K. Those runs had passed the checks that this one failed."}}, "run_times": {"this_property": ["r²SCAN single point (14 atoms, 45 k-points): 9 s on 4 vCPUs (AMD EPYC).", "r²SCAN single point (14 atoms, 396 k-points): 13 s on 16 vCPUs (AMD EPYC).", "r²SCAN relaxation (14 atoms, 144 k-points, 3 steps): 10 s on 16 vCPUs (AMD EPYC).", "r²SCAN DFPT electron–phonon coupling with its ground state, Boltzmann resistivity and Eliashberg equations, 2 runs (14 atoms, 96 k-points, 12-point q-mesh): 22 min (2,592-point fine k- and q-mesh) and 22 min (6,144-point fine k- and q-mesh) on 60 vCPUs (Intel Xeon).", "Together these used 44 vCPU-hours."]}}